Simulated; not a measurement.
{"formula": "RbFe2SnBr8", "space_group": "P1", "property": "effective masses", "method": {"name": "r²SCAN+U+rVV10 without spin–orbit coupling or phonons, as the bare bands' conductivity masses, averaged over each edge's carriers at 300 K", "program": "The DFT code and BoltzTraP2 26.3.1"}, "notes": ["A carrier's mass is the harmonic mean over directions.", "The distance to the next band is the least at one k-point, among the states within 0.1 eV of the edge.", "The moments are held in their order, which a real crystal may have lost at 300 K. Another order, even of nearly the same energy, can halve or double a heavy mass.", "Values are capped at 50 mₑ. A heavier mass is only rough, and the interpolation's noise can make it far too light.", "These masses can depend strongly on the U, and with the same U two codes differed by a quarter in one of our tests. Real carriers in such a crystal may hop as small polarons, which are left out.", "The remaining notes are on the crystal's structure and ground state.", "In our tests on five chlorides and bromides, the gap in r²SCAN with a U was up to 1.5 eV too narrow.", "r²SCAN+U+rVV10 can choose the wrong magnetic order, or give one to a crystal that really has none.", "With a U, an order of the d orbitals can distort a crystal far more than it really does."], "caution": "Some of these results are doubtful; see the notes after them.", "values": {"electron_mass_mₑ": 22, "electron_masses_by_direction_mₑ": {"along b": 7.9, "at 12° from the normal to the bc plane": "over 50", "at 9° from the normal to the ab plane": "over 50"}, "electron_mass_within_layers_mₑ": 15, "electron_density_of_states_mass_mₑ": 13, "effective_density_of_conduction_states_at_300_K_per_cm3": 1.1e+21, "distance_to_the_next_conduction_band_of_its_spin_eV": 0.01, "hole_mass_mₑ": 6.4, "hole_masses_by_direction_mₑ": {"along [110]": 3.9, "at 2° from [1−10]": 5.0, "normal to the ab plane": "over 50"}, "hole_mass_within_layers_mₑ": 4.4, "hole_density_of_states_mass_mₑ": 4.5, "effective_density_of_valence_states_at_300_K_per_cm3": 2.4e+20, "distance_to_the_next_valence_band_of_its_spin_eV": 0.33}, "structure": {"cell": {"a": 6.228, "b": 6.507, "c": 11.133, "alpha": 87.2, "beta": 86.32, "gamma": 63.47}, "sites": [["Rb", "1a", 0, 0, 0], ["Fe", "1a", 0.2313, 0.3539, 0.2563], ["Fe", "1a", 0.6454, 0.5878, 0.7432], ["Sn", "1a", 0.8907, 0.057, 0.4724], ["Br", "1a", 0.1578, 0.753, 0.2838], ["Br", "1a", 0.2698, 0.9015, 0.7165], ["Br", "1a", 0.3933, 0.2251, 0.0588], ["Br", "1a", 0.4635, 0.0669, 0.4127], ["Br", "1a", 0.5992, 0.2491, 0.7283], ["Br", "1a", 0.7646, 0.6022, 0.9373], ["Br", "1a", 0.8177, 0.3804, 0.2831], ["Br", "1a", 0.9361, 0.5739, 0.5919]], "relaxed_in": "r²SCAN+U+rVV10 (U = 2.5 eV on Fe)", "starting_structure": "a calculated one from the Alexandria database"}, "ground_state": {"method": "r²SCAN+U+rVV10", "program": "dft", "energy_above_hull_meV_per_atom": 104, "magnetic_order": "antiferromagnetic"}, "notes_on_the_results": {"notes": ["Electrons: 7.86 mₑ along b, 250 at 12° from the normal to the bc plane and 420 at 9° from the normal to the ab plane, with a harmonic mean of 22.4. Within the layers the mass runs from 7.86 mₑ along b to 250 at 3° from the normal to the bc plane, with a harmonic mean of 15.2, or 13.6 with the heavier counted as 50. Their density-of-states mass, with all bands and valleys, is 12.6 mₑ. At the edge's own wavevector, the next band of its spin lies 0.08 eV higher. Among the states within 0.1 eV of the edge, that vertical distance falls to about 0.01 eV.", "Holes: 3.92 mₑ along [110], 5.01 at 2° from [1−10] and 66 normal to the ab plane, with a harmonic mean of 6.39. Within the layers the mass runs from 3.92 mₑ along [110] to 5.01 at 2° from [1−10], with a harmonic mean of 4.40. Their density-of-states mass, with all bands and valleys, is 4.52 mₑ. At the edge's own wavevector, the next band of its spin lies 0.44 eV lower. Among the states within 0.1 eV of the edge, that vertical distance falls to about 0.33 eV.", "The magnetic cell is twice as large as the crystal's primitive cell. That folds the bands, so the next band can be the same one, brought from another wavevector.", "The remaining notes are on the crystal's structure and ground state.", "The crystal's relaxation began in space group P-3 with 12 atoms in the primitive cell, and didn't keep that symmetry."], "on_the_method": {"known_error": "We have no test on magnets or on bands as narrow as its electrons' and holes', whose masses depend strongly on the functional and the U, and whose real carriers often hop as small polarons."}}, "run_times": {"this_property": ["r²SCAN+U+rVV10 single point with band energies, 4 runs (24 atoms, 54 k-points, spin-polarised): from 88 s (bands at 37 k-points) to 6.5 min (bands at 320 k-points) on 16 vCPUs (Intel Xeon), summing to 18 min.", "BoltzTraP2, band interpolation and Boltzmann transport (24 atoms, 14 bands, 252 irreducible k-points): 4 s on 4 vCPUs (Intel Xeon).", "Together these used 4.9 vCPU-hours."]}}